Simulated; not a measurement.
{"material": "amorphous Al₄₁Hf₂₀Te₃₉ oxide", "family": "optical oxide films and glasses", "design": {"base": "Al", "second": "Te", "second_percent": 39, "third": "Hf", "third_percent": 20, "fourth": null, "fourth_percent": 0}, "nominal_atomic_percent": {"Al": 14.67, "Hf": 7.16, "O": 64.22, "Te": 13.95}, "method": "The learned potential PET-MAD-S 1.6 cooled 6 melts of about 100 atoms (starting temperature 3200 to 4300 K) at 71 to 94 K/ps, with its pressure corrected to DFT's, to 45% of their starting temperature, and then to 300 K in a few ps. r²SCAN+rVV10 then relaxed each glass's atoms and volume at 0 K. Springs kept the hot anions from pairing. So fast a quench leaves more disorder than a real glass has, and the composition may really crystallise or unmix. VASP then calculated the cells in r²SCAN+rVV10 at one k-point, without spin. A cell counts as relaxed if no force is over 0.15 eV/Å. A learned potential proposes how the ions follow a strain or a field, and directions in which it slides are pinned. That can leave one cell's modulus a fifth too high. The moduli are Voigt's averages, an upper bound. Neighbours are counted within 1.32 times the cation's usual distance to its three nearest anions, and their means are over the cations. The mean bond length averages each kind of bond's median. The formation energy is from the elements' crystals and molecules, whose runs had their own cutoff and k-meshes, with no correction. The electrons' responses are plain r²SCAN's. The spectrum is of independent electrons on a finer mesh, with the empty bands raised by HSE06's shift. Tauc's line is fitted where α is 30,000 to 200,000 per cm, and no gap is given where it ends well below the cells' lowest transitions. The index is at 633 nm, from ε∞ in a finite field, with that spectrum's dispersion.", "check_against_measurements": {"summary": "Against measurements on dense films and bulk glasses of oxides and oxynitrides, this method's mean error, and its root-mean-square error in a change, were: density 1% low and 5% (45 cases); Young's modulus 18% low and 21% (29 cases); index 1% high and 3% (34 cases); dielectric constant κ 3% low and 37% (76 cases); Tauc gap 13% low and 23% (31 cases, and 1 with no value). Over amorphous materials of all sorts, they were 1% high and 2% for 50 bond lengths, and 1% high and 13% for 53 coordination numbers. No formation energy or thermal conductivity was compared.", "properties": {"density": {"bar": "met", "least_change_taken_as_resolved": "12%"}, "Young's modulus": {"bar": "missed, with an error in a change of 21% (23% among films), against a bar of 11% and 64% for predicting no change", "least_change_taken_as_resolved": "26%"}, "refractive index": {"bar": "missed, with an error in a change of 4.1% among films, against a bar of 3.5% and 19% for predicting no change", "least_change_taken_as_resolved": "7%"}, "dielectric constant κ": {"bar": "missed, with an error in a change of 37% (45% among films), against a bar of 15% and 90% for predicting no change", "least_change_taken_as_resolved": "57%"}, "Tauc gap": {"bar": "missed, with an error in a change of 23%, against a bar of 9% and 39% for predicting no change", "least_change_taken_as_resolved": "26%"}, "mean bond length": {"bar": "missed, with an error in a change of 2.7% among films, against a bar of 2% and 22% for predicting no change", "least_change_taken_as_resolved": "4%"}, "mean coordination number": {"bar": "missed, with an error in a change of 13% (15% among films), against a bar of 10% and 69% for predicting no change", "least_change_taken_as_resolved": "17%"}}}, "density_g_per_cm3": {"mean": 5.512, "standard_error": 0.075, "cells": 6}, "youngs_modulus_gpa": {"mean": 88.045, "standard_error": 4.248, "cells": 6}, "refractive_index": {"mean": 1.974, "standard_error": 0.015, "cells": 4}, "static_dielectric_constant": {"mean": 13.464, "standard_error": 0.646, "cells": 4}, "tauc_gap_ev": {"mean": 4.083, "standard_error": 0.013, "cells": 4}, "mean_coordination": {"mean": 4.682, "standard_error": 0.052, "cells": 6}, "mean_bond_length_angstrom": {"mean": 1.938, "standard_error": 0.007, "cells": 6}, "formation_energy_ev_per_atom": {"mean": -2.441, "standard_error": 0.012, "cells": 6}, "reuss_lower_bound_on_youngs_modulus_gpa": 79.479, "neighbours": {"Al": {"O": {"number": 4.682, "median_distance_angstrom": 1.816}}, "Hf": {"O": {"number": 6.488, "median_distance_angstrom": 2.134}}, "O": {"Al": {"number": 1.073, "median_distance_angstrom": 1.816}, "Hf": {"number": 0.727, "median_distance_angstrom": 2.134}, "Te": {"number": 0.81, "median_distance_angstrom": 1.926}}, "Te": {"O": {"number": 3.747, "median_distance_angstrom": 1.926}}}, "spectrum": {"note": "Near and below the gap it includes the defect states that so fast a quench leaves.", "photon_energy_ev": [3.1, 3.6, 4.1, 4.6, 5.1, 5.6, 6.1, 6.6, 7.1], "epsilon_2": [0.0, 0.002, 0.038, 0.324, 1.163, 1.972, 2.749, 3.544, 3.938]}, "notes_on_the_results": {"remarks": ["Cell 4's response to a field is kept, but is doubtful. ", "HSE06's highest filled and lowest empty levels at Γ, which may be a defect's, lie 3.96, 3.50, 3.95, 4.48 eV apart in the cells. It puts the six levels on each side of the gap 0.97 eV further apart, on average, than r²SCAN does.", "Tauc's line is fitted to the cells' mean r²SCAN spectrum of independent electrons, raised by that much, where α is 30,000 to 200,000 cm⁻¹. α first reaches 10,000 cm⁻¹ at 4.35 eV and 100,000 cm⁻¹ at 5.00 eV.", "The cells' own indices are 1.977, 1.940, 2.014, 1.966, and those cells' mean density is 5.497 g/cm³."]}, "run_times": ["melt and quench on the learned potential PET-MAD-S 1.6 (with VASP's single points, to correct its pressure), 6 runs (98 to 103 atoms): 7,866 to 8,951 s each on 4 vCPUs (AMD EPYC).", "r²SCAN+rVV10 relaxation in VASP, 6 runs (98 to 103 atoms): 438 to 699 s each on 16 vCPUs (AMD EPYC).", "r²SCAN response to a field in VASP, 4 runs (98 to 103 atoms): 1,277 to 3,843 s each on 16 vCPUs (AMD EPYC).", "r²SCAN+rVV10 force constants in VASP, 4 runs (98 to 103 atoms): 523 to 753 s each on 16 vCPUs (AMD EPYC).", "r²SCAN+rVV10 elastic constants in VASP, 6 runs (98 to 103 atoms): 834 to 1,825 s each on 16 vCPUs (AMD EPYC).", "HSE06 levels in VASP, 4 runs (98 to 103 atoms): 174 to 244 s each on 16 vCPUs (AMD EPYC).", "r²SCAN optical spectrum in VASP, 4 runs (98 to 103 atoms): 506 to 830 s each on 16 vCPUs (AMD EPYC).", "r²SCAN response to a field in VASP (again, by damped steps, as the Born charges had missed their sum rule) (103 atoms): 2,700 s on 16 vCPUs (AMD EPYC).", "r²SCAN response to a field in VASP (again, by damped steps, as the Born charges had missed their sum rule), with no result: 2,657 s on 16 vCPUs (AMD EPYC)."]}